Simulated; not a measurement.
{"property": "XPS core-level shifts at a defect", "host": "α-Al₂O₃", "formula": "Al2O3", "space_group": "R-3c", "defect": "Sb on a site of Al", "symbol": "Sb_Al(0)", "charge": 0, "series": ["Core-level shifts of Sb in α-Al₂O₃", "Core-level shifts of the host's atoms around a guest on a site of Al in α-Al₂O₃"], "method": "Every value is calculated by DFT, and not measured, in the plane-wave PAW program VASP 6.6.1. The cell has 190 sites, on a lattice from r²SCAN in our DFT code, with one mean-value k-point, a cutoff of 410 eV and the PAW files Al_GW, O and Sb_d_GW. The start is the lowest state of this charge in an earlier search of many sites, shapes and spins, in r²SCAN and HSE06. Its relaxation is in the meta-GGA r²SCAN, as a closed shell. That state's bonds, charges and core levels are used to choose at most three atoms, within 5.5 Å of the defect. On that structure, r²SCAN, the screened hybrid HSE06 and the GGA PBEsol give each one's binding energy as the difference of two total energies (ΔSCF), without and with a whole core hole. Its electron leaves the cell, the valence electrons relax, and the atoms and the other core electrons are held. The hole has no spin, and there is no spin–orbit coupling. Such an energy holds a constant of the PAW file, so only its shift is given, from a reference in the same supercell. Our own code aligns each cell with the perfect one by its far atoms' core levels, and takes out the potential of a charged defect's images, as Kumagai and Oba's point charges (Phys. Rev. B 89, 195205) in the crystal's calculated static permittivity. Bader charges are from critic2, with the smooth valence density summed in the whole density's basins, so they can differ from all-electron ones. The warm-ups start from neutral atoms' density, which in a charged cell draws a harmless warning from VASP's mixer (BRMIX).", "definitions": "A positive shift is to a higher binding energy. It's that between two peaks of one sample, with one Fermi level, in the limit of few defects. A defect that moves the Fermi level also moves all the peaks together, which isn't counted. A charged defect's own potential is counted, with no screening by free carriers or by a nearby defect of the other sign. The initial-state part is from the Kohn–Sham core level in the ground state, and the screening part is the rest, which is negative where the electrons screen the hole better than at the reference. The final state is the one that an SCF with a closed shell reached, and there are no satellites, widths or intensities. Few atoms lie beside a dilute defect, so a shift doesn't show that its peak could be seen. A small v is a vacancy.", "lab_check": "This method missed its lab check, whose mark was a mean miss of 25%. On 36 shifts of a host's atom with one or two known bonds changed, r²SCAN's mean miss was 0.63 eV, or 56% of the measured shifts' mean size (59% in HSE06 and 52% in PBEsol). Of the 34 that were measured at 0.3 eV or more, it gave 33 the right sign and 1 almost no shift, but it gave the smaller shift of Si–H in silicon the wrong sign. All are lines of O, C, Si, Ge or As, so no metal's line was checked, and none was measured at a lone defect in a bulk crystal. They are of the same bond at a surface, at an interface or in a film, where its strain, screening and charge differ. Our shift was too large in 13 of the 14 where our defect was charged (mostly O–H), and too small in 15 of the 22 where it was neutral. On 6 shifts between two forms of a guest, mostly in heavily doped or implanted samples, r²SCAN's mean miss was 2.55 eV (89%), with every sign right. Most of that miss is from two shifts in SiO₂ between forms of opposite charge, which it made about 2.5 times too large.", "known_error": "In our tests in r²SCAN, a cell about twice as large moved 35 shifts at 16 charged defects by a mean 0.02 eV (1.5% of their mean size) and at most 0.08, and 12 shifts at 6 neutral ones by a mean 0.04 eV (6%) and at most 0.15, at a deep defect in silicon. A cutoff of 600 eV with harder PAW files for the light elements moved 20 shifts by a mean 0.01 eV (0.7%). Like atoms' core levels in the perfect cells differ by up to 0.04 eV, and mostly by under 0.01, so a shift of under 0.1 eV means little. Searching 47 defects again, with three times the random moves, found a state that was over 0.1 eV lower at 5 of their 154 stable charges (3%), all in oxides.", "lines": [{"line": "Sb 3d", "atom": "Sb1", "which": "the defect's own Sb", "neighbours_in_r²SCAN": "6 O at 2.12 to 2.25 Å", "Bader_charge_in_r²SCAN_e": 2.04, "against": "the line of Sb_Al(+2) in the same crystal", "shift_eV": {"r²SCAN": -2.85, "HSE06": -2.74, "PBEsol": -2.66}, "agreement_between_methods": "The three methods agree on the sign. They span 0.19 eV, or 7% of their mean size.", "parts_in_r²SCAN_eV": {"initial_state": -2.89, "screening": 0.04}, "alignment_and_images_included_in_r²SCAN_eV": -0.67, "reference_sites_in_r²SCAN": [{"neighbours": "6 O at 1.93 to 2.00 Å", "Bader_charge_e": 3.05}]}, {"line": "O 1s", "atom": "O4", "which": "the O whose bonds the defect changes most, or one of several such, which is on or near a site of its own, 2.1 Å from the nearest part of the defect", "neighbours_in_r²SCAN": "3 Al at 1.81 to 1.91 Å, 1 Sb at 2.12 Å and 1 O at 2.32 Å", "Bader_charge_in_r²SCAN_e": -1.6, "against": "the line of O in the perfect crystal", "shift_eV": {"r²SCAN": -0.69, "HSE06": -0.67, "PBEsol": -0.62}, "agreement_between_methods": "The three methods agree on the sign. They span 0.07 eV, or 11% of their mean size.", "parts_in_r²SCAN_eV": {"initial_state": -0.25, "screening": -0.44}, "alignment_and_images_included_in_r²SCAN_eV": 0.09, "reference_sites_in_r²SCAN": [{"neighbours": "4 Al at 1.86 to 1.97 Å", "Bader_charge_e": -1.67}]}, {"line": "O 1s", "atom": "O5", "which": "of the O at and around the defect, the one with the largest positive initial-state shift, which is on or near a site of its own, 2.2 Å from the nearest part of the defect", "neighbours_in_r²SCAN": "3 Al at 1.86 to 1.98 Å and 1 Sb at 2.25 Å", "Bader_charge_in_r²SCAN_e": -1.6, "against": "the line of O in the perfect crystal", "shift_eV": {"r²SCAN": -0.3, "HSE06": -0.29, "PBEsol": -0.32}, "agreement_between_methods": "The three methods agree on the sign. They span 0.03 eV, or 10% of their mean size.", "parts_in_r²SCAN_eV": {"initial_state": 0.17, "screening": -0.47}, "alignment_and_images_included_in_r²SCAN_eV": 0.09, "reference_sites_in_r²SCAN": [{"neighbours": "4 Al at 1.86 to 1.97 Å", "Bader_charge_e": -1.67}]}], "structure_in_r²SCAN": {"shape": "One Sb lies on a 6-fold site of Al, with 6 O at 2.12 to 2.25 Å.", "largest_force_eV_per_Å": 0.02, "triplet_above_the_closed_shell_at_this_structure_and_k_point_eV": 3.43, "nearest_and_most_shifted_atoms": {"columns": "atom, x, y and z (Å from the defect's middle), Bader charge (e), and initial-state shift (eV; Al 2p, O 1s and Sb 3d) from its own site in the perfect crystal, or for one of the defect's own atoms from its reference", "rows": ["Sb1 0.000 0.000 0.000 +2.04 -2.89", "O2 2.039 0.111 -0.566 -1.60 -0.25", "O3 -0.923 -1.821 -0.566 -1.60 -0.25", "O4 -1.116 1.710 -0.566 -1.60 -0.25", "O5 0.719 -1.339 1.659 -1.60 +0.17", "O6 0.800 1.292 1.659 -1.60 +0.17", "O7 -1.519 0.047 1.659 -1.60 +0.17", "Al8 0.000 0.000 2.925 +2.51 +0.07", "Al9 2.466 1.397 0.785 +2.51 +0.04", "Al10 -2.443 1.437 0.785 +2.51 +0.04", "Al11 -0.023 -2.834 0.784 +2.51 +0.04", "O12 0.729 1.475 -2.670 -1.68 +0.15", "O13 0.913 -1.369 -2.670 -1.68 +0.15", "O14 -1.642 -0.106 -2.670 -1.68 +0.15", "O15 1.656 2.626 -0.551 -1.67 +0.10", "O16 -3.102 0.121 -0.551 -1.67 +0.10", "O17 3.943 1.441 -0.535 -1.67 -0.25", "O18 -0.723 -4.135 -0.535 -1.67 -0.25", "O19 -3.220 2.694 -0.535 -1.67 -0.25"]}, "references": {"Sb_Al(+2)": "One Sb lies on a 6-fold site of Al, with 6 O at 1.93 to 2.00 Å."}, "primitive_cell_Å": ["-4.7596 0.0000 0.0000", "2.3798 -4.1219 0.0000", "-2.3798 1.3740 4.3321"], "supercell_matrix": [[-2, -3, -1], [0, 2, -1], [3, 0, -1]], "nearest_image_Å": 12.7}, "run_times": ["r²SCAN relaxation in VASP, with core levels and a triplet's single point, 2 runs (190 atoms): 467 to 643 s each on 16 vCPUs (Intel Xeon).", "r²SCAN relaxation of the perfect cell in VASP, with core levels and Bader charges (190 atoms): 284 s on 16 vCPUs (AMD EPYC).", "r²SCAN single point in VASP, and its Bader charges in critic2, 3 runs (190 atoms): 179 to 264 s each on 16 vCPUs (AMD EPYC).", "r²SCAN single points without a core hole and with each, in VASP, from a semilocal warm-up, 3 runs (190 atoms): 291 to 802 s each on 16 vCPUs (AMD EPYC, Intel Xeon).", "HSE06 single point without a core hole, in VASP, from a semilocal warm-up, 3 runs (190 atoms): 979 to 1,966 s each on 16 vCPUs (AMD EPYC).", "HSE06 single point with a core hole, in VASP, from a semilocal warm-up, 5 runs (190 atoms): 1,090 to 1,990 s each on 16 vCPUs (AMD EPYC, Intel Xeon).", "PBEsol single points without a core hole and with each, in VASP, from a semilocal warm-up, 3 runs (190 atoms): 227 to 433 s each on 16 vCPUs (AMD EPYC, Intel Xeon).", "PBEsol single point without a core hole, in VASP, from a semilocal warm-up (190 atoms): 63 s on 16 vCPUs (Intel Xeon)."]}